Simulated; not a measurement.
{"formula": "CaZrO3", "space_group": "Pbam", "property": "refractive index and optical absorption", "method": {"name": "r²SCAN by independent particles, moved to HSE06's gap, without excitons, local fields, phonons or spin–orbit coupling", "program": "dft", "known_error": "In our tests on 54 crystals with direct gaps over 1.2 eV, it missed the refractive index measured below the gap by 3% on average, while Abbe numbers were about a quarter too high, and absorption near the edge was often only half the measured."}, "notes": ["The remaining notes are on the crystal's structure and ground state.", "The gap in r²SCAN is typically 20 to 30% too narrow, by our tests."], "structure": {"cell": {"a": 5.755, "b": 11.331, "c": 8.026}, "sites": [["Ca", "4g", 0.2116, 0.1371, 0], ["Ca", "4h", 0.2447, 0.112, 0.5], ["Zr", "8i", 0.2421, 0.3746, 0.2502], ["O", "4e", 0, 0, 0.3108], ["O", "4f", 0, 0.5, 0.32], ["O", "4g", 0.2315, 0.932, 0], ["O", "4h", 0.2461, 0.8166, 0.5], ["O", "8i", 0.0235, 0.7413, 0.1851]], "relaxed_in": "r²SCAN", "starting_structure": "a calculated one from the Materials Project"}, "values": {"refractive_index_at_long_wavelengths": 1.98, "electronic_permittivity": 3.94, "refractive_index_at_589_nm": 2.02, "refractive_index_at_589_nm_by_polarisation": {"along a": 2.01, "along b": 2.03, "along c": 2.02}, "birefringence_at_long_wavelengths": 0.017, "birefringence_at_589_nm": 0.017, "abbe_number": 38, "onset_of_direct_absorption_at_1_per_μm_eV": 5.73, "onset_above_band_gap_eV": 0.39, "onset_of_direct_absorption_at_10_per_μm_eV": 6.02, "direct_absorption_at_589_nm_per_μm": 0, "efficiency_of_an_ideal_solar_cell_0.5_μm_thick_by_direct_absorption_percent": 0.0}, "measured": ["Measured on CaZrO3 (orthorhombic perovskite, Pnma): refractive index 2.05 (at 589 nm, least principal value).", "Measured on CaZrO3 (orthorhombic perovskite, Pnma): refractive index 2.06 (at 589 nm, greatest principal value)."], "ground_state": {"method": "r²SCAN", "program": "dft", "energy_above_hull_meV_per_atom": 27, "magnetic_order": "none"}, "notes_on_the_results": {"notes": ["Every transition is moved up by 1.03 eV, which makes the least direct gap 5.33 eV, as in HSE06. That is also its band gap.", "The transition across r²SCAN's least direct gap, at Γ, is weak: its Kane energy 2|p|²/m is 0.02 eV, as a mean over polarisations (0.05 along a, 0.00 along b and 0.00 along c). The first transition at that point whose mean Kane energy is 1 eV or more lies 0.56 eV higher.", "Direct absorption that is under 1 per μm, but can still matter in a thick piece, begins at the least direct gap of 5.33 eV.", "Some polarisation reaches 1 per μm at 5.70 eV, and at 5.86 eV all of them do, a spread of 0.15 eV. By axis, it is first reached at 5.70 eV along a, 5.71 eV along b and 5.86 eV along c.", "Up to 12 eV, the mean ε₂, smoothed by 0.1 eV, has peaks of 6.9 at 7.5 eV, 5.5 at 9.2 eV and 4.8 at 11.0 eV.", "The onsets share the error of HSE06's gap. In our tests on crystals other than halides to which it gave 4 to 6 eV, HSE06 missed 14 measured band gaps by 0.4 eV on average, nearly always too narrow, and 28 edges of absorption by as much, either way.", "The remaining notes are on the crystal's structure and ground state.", "The crystal's relaxation began in space group Pba2 with 40 atoms in the primitive cell, and ended within 0.03 Å of the higher symmetry of space group Pbam.", "The crystal lies 27 meV per atom above another structure of this formula, a measured one (COD 1532747) in space group Pnma."]}, "run_times": {"this_property": ["HSE06 single point with band energies (40 atoms, 18 k-points, bands at 7 k-points): 63 s on 16 vCPUs (AMD EPYC).", "r²SCAN single point with independent-particle optics (40 atoms, 36 k-points, 18-point k-mesh for the optics, 355 bands, k·p interpolation between the k-points): 5.2 min on 4 vCPUs (AMD EPYC).", "r²SCAN single point with independent-particle optics (40 atoms, 36 k-points, 1 k-point for the optics, 147 empty bands): 29 s on 16 vCPUs (AMD EPYC).", "Together these used 46 vCPU-minutes."]}}